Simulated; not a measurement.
{"material": "amorphous Hf₀.₆La₀.₄O₁.₈ on monolayer MoTe₂", "family": "amorphous insulators on monolayer channels", "design": {"channel": "MoTe2", "host": "Hf", "guest": "La", "share": 0.4, "nitrogen": 0}, "what": "one periodic stack of amorphous Hf₀.₆La₀.₄O₁.₈ and monolayer MoTe₂, with two interfaces", "formula": "Hf27La18Mo12H8O85Te24", "method": "A stack is periodic, with one perfect trigonal prismatic sheet of 12 formula units between the two faces of a film of the insulator. The film was melted and quenched alone by the learned potential PET-MAD, with every mass set to 25 u, and four hydrogens on each face, which extra anions balance (two H₂O in an oxide). Restraints kept it within 21 Å, the anions apart, and each hydrogen on an anion near its face. That potential, with D3's dispersion, laid the sheet on the film and set the stack's height. Then r²SCAN+rVV10 relaxed its atoms for up to about eight steps at Γ, and r²SCAN at one other k-point lined up the sheet and the film's middle by the potentials at their atoms. The insulator's edges are medians over 6 cells of the glass alone, which PET-MAD quenched and r²SCAN relaxed. They are from PBE0 with 1/ε∞ of exact exchange, in one snapshot of PET-MAD's zero-point and 300 K vibrations. The sheet is cut from the 2H crystal, as r²SCAN+rVV10 relaxes that. Its edges are the free sheet's in HSE06, each moved as spin–orbit coupling moves r²SCAN's. The code is our DFT code, but for the crystal, the spin–orbit shifts and the glass's ε∞, which are VASP's.", "check_against_measurements": {"summary": "This method failed its check, against 20 barriers for holes by photoemission on MoS₂ and WS₂ of one or more layers. A change of insulator was 1.31 eV off (root mean square), where 0.5 was allowed and predicting no change gives 1.28. The values were 1.0 eV off, and the worst, one each of TiO₂ and ZnO, 2.5 eV. Three changes of channel on silica were 0.95 eV off, against 0.57. Six conduction edges by internal photoemission were from 0.4 eV too low to 1.4 eV too high. These figures are from before hydrogen was tethered to the anions in the melt. The channel's gap, which the barrier for electrons subtracts, is unchecked, as are the density, the permittivity and the bonds.", "properties": {}}, "caveats": ["The barriers rest on the dipoles of the film's faces, which the potential and the assumed amount of hydrogen set, and the standard errors leave that out. The potential feels no long-range field, and nothing keeps a film unpolarised. So a stack's barriers are for the film's middle, between faces whose own can differ by 2 eV. An insulator that is grown on a sheet may meet it quite differently, and its screening of the sheet's gap isn't included.", "A stack has a gap if r²SCAN gives it over 0.3 eV at its one k-point. The others are averaged in, and the mean is unsound if they are the majority.", "By our own rule, a cell is partly crystallised if its cations' strongest Bragg peak is over half a perfect crystal's. Glassy ones have 0.15 to 0.4 of it, and some lie between.", "The hybrid's gaps of these glasses can miss those of real films by about 2 eV either way. Silica's is 9.9 eV against a measured 8.9 (Afanas'ev and Stesmans, 2000).", "The quick quench leaves defects in some films, such as molecules of water, or silicon with under four anions."], "this_stack": {"electron_barrier_ev": 2.702, "hole_barrier_ev": 1.762, "r2scan_gap_at_one_k_point_ev": 1.502}, "mean_of_all_stacks": {"electron_barrier_ev": 2.554, "hole_barrier_ev": 1.907, "percent_with_a_gap": 100.0}, "partly_crystallised": false, "strongest_bragg_peak_of_the_cations": 0.188, "closest_pair_across_without_hydrogen": {"atoms": "Te–O", "angstrom": 3.04}, "hydrogens_on_no_anion": 0, "oxygens_with_two_or_more_hydrogens": 1, "quench_ps": 14.7, "structure_from_learned_potential": {"lattice_angstrom": [[12.271, 0.0, 0.0], [-6.135, 10.627, 0.0], [0.0, 0.0, 23.491]], "sites_fractional": [["Mo", 0.1877, 0.682, 0.0694], ["Te", 0.8554, 0.3514, 0.994], ["Te", 0.8546, 0.3494, 0.1465], ["Mo", 0.3523, 0.0188, 0.0684], ["Te", 0.0204, 0.6841, 0.9951], ["Te", 0.0226, 0.6845, 0.1458], ["Mo", 0.1878, 0.1835, 0.0683], ["Te", 0.8543, 0.8498, 0.9923], ["Te", 0.854, 0.8497, 0.1443], ["Mo", 0.3547, 0.5177, 0.0687], ["Te", 0.0208, 0.1841, 0.992], ["Te", 0.0215, 0.183, 0.145], ["Mo", 0.523, 0.8498, 0.0682], ["Te", 0.1874, 0.5162, 0.9923], ["Te", 0.1881, 0.516, 0.1457], ["Mo", 0.5216, 0.3519, 0.0694], ["Te", 0.1862, 0.0172, 0.9917], ["Te", 0.1876, 0.0182, 0.1459], ["Mo", 0.6864, 0.6828, 0.0684], ["Te", 0.3548, 0.3506, 0.9917], ["Te", 0.3535, 0.3502, 0.1453], ["Mo", 0.8548, 0.0174, 0.0687], ["Te", 0.5204, 0.6829, 0.9914], ["Te", 0.5206, 0.6834, 0.1453], ["Mo", 0.6888, 0.1832, 0.0703], ["Te", 0.3536, 0.8502, 0.9932], ["Te", 0.3578, 0.854, 0.1425], ["Mo", 0.8537, 0.5163, 0.0706], ["Te", 0.5227, 0.1852, 0.9948], ["Te", 0.5202, 0.1838, 0.1453], ["Mo", 0.0224, 0.8525, 0.0694], ["Te", 0.6886, 0.5164, 0.9926], ["Te", 0.6873, 0.5179, 0.1459], ["Mo", 0.0214, 0.3504, 0.0695], ["Te", 0.6886, 0.0166, 0.9925], ["Te", 0.6881, 0.0156, 0.1456], ["La", 0.2571, 0.3623, 0.6622], ["O", 0.1083, 0.9791, 0.77], ["O", 0.9099, 0.8762, 0.6564], ["Hf", 0.586, 0.3307, 0.4794], ["O", 0.1384, 0.3179, 0.5851], ["La", 0.5419, 0.3642, 0.7208], ["O", 0.5528, 0.6179, 0.4376], ["O", 0.2381, 0.7179, 0.2665], ["La", 0.9905, 0.066, 0.6061], ["O", 0.7716, 0.0361, 0.5981], ["La", 0.7844, 0.4064, 0.8252], ["O", 0.2655, 0.3577, 0.3925], ["O", 0.6589, 0.4596, 0.4149], ["Hf", 0.7384, 0.9541, 0.5073], ["Hf", 0.1281, 0.48, 0.7655], ["O", 0.593, 0.26, 0.7875], ["O", 0.2403, 0.0653, 0.3511], ["O", 0.1639, 0.1082, 0.4525], ["O", 0.6112, 0.8426, 0.665], ["La", 0.9922, 0.7364, 0.7841], ["O", 0.1528, 0.8447, 0.8577], ["Hf", 0.8897, 0.4437, 0.6823], ["O", 0.0816, 0.3821, 0.4715], ["Hf", 0.5731, 0.0532, 0.4366], ["O", 0.7037, 0.2513, 0.4345], ["La", 0.2439, 0.3249, 0.491], ["Hf", 0.0528, 0.6613, 0.2919], ["Hf", 0.2599, 0.8256, 0.5269], ["Hf", 0.2449, 0.0702, 0.7102], ["O", 0.3561, 0.0113, 0.7791], ["Hf", 0.5145, 0.8742, 0.5936], ["Hf", 0.9945, 0.945, 0.4738], ["O", 0.0255, 0.8036, 0.2761], ["O", 0.2343, 0.8996, 0.6888], ["Hf", 0.7205, 0.1894, 0.5804], ["O", 0.0685, 0.848, 0.4177], ["Hf", 0.5328, 0.5336, 0.5842], ["Hf", 0.4345, 0.9804, 0.6985], ["O", 0.7588, 0.7237, 0.3691], ["O", 0.6912, 0.2059, 0.8762], ["O", 0.9881, 0.657, 0.6901], ["O", 0.9317, 0.4548, 0.4165], ["O", 0.651, 0.7683, 0.8545], ["La", 0.1242, 0.1602, 0.354], ["O", 0.9416, 0.4163, 0.7655], ["Hf", 0.2293, 0.0265, 0.8431], ["O", 0.5855, 0.6468, 0.7372], ["O", 0.934, 0.059, 0.5094], ["O", 0.313, 0.2443, 0.7465], ["La", 0.7654, 0.4154, 0.343], ["Hf", 0.4578, 0.6868, 0.4808], ["O", 0.3585, 0.9072, 0.4395], ["Hf", 0.5196, 0.1005, 0.83], ["Hf", 0.0128, 0.6475, 0.4309], ["Hf", 0.7229, 0.6377, 0.45], ["Hf", 0.2793, 0.0285, 0.4271], ["O", 0.1346, 0.6569, 0.488], ["O", 0.004, 0.8946, 0.5523], ["O", 0.7916, 0.8285, 0.4751], ["O", 0.894, 0.4837, 0.6], ["O", 0.6006, 0.7922, 0.5487], ["O", 0.6942, 0.6456, 0.6299], ["O", 0.4213, 0.5746, 0.6387], ["O", 0.8683, 0.2753, 0.5314], ["O", 0.4523, 0.3726, 0.627], ["Hf", 0.6268, 0.8998, 0.8168], ["Hf", 0.67, 0.6388, 0.8138], ["O", 0.5341, 0.7464, 0.3258], ["O", 0.3781, 0.7909, 0.6709], ["La", 0.9092, 0.6983, 0.5914], ["O", 0.9774, 0.254, 0.3738], ["La", 0.7178, 0.9078, 0.3613], ["O", 0.8853, 0.927, 0.2893], ["O", 0.6005, 0.4499, 0.2988], ["Hf", 0.8898, 0.2715, 0.4432], ["Hf", 0.4467, 0.6767, 0.7092], ["La", 0.2973, 0.756, 0.845], ["O", 0.5756, 0.8637, 0.4456], ["O", 0.7643, 0.0768, 0.4402], ["O", 0.9122, 0.6361, 0.3559], ["O", 0.6081, 0.2536, 0.5536], ["O", 0.1786, 0.6781, 0.7623], ["O", 0.3391, 0.6302, 0.4151], ["O", 0.4556, 0.7678, 0.7844], ["O", 0.8197, 0.754, 0.761], ["O", 0.1432, 0.6716, 0.365], ["O", 0.9509, 0.9736, 0.3891], ["O", 0.8038, 0.6005, 0.8414], ["O", 0.4678, 0.1524, 0.4393], ["La", 0.2979, 0.3602, 0.8276], ["La", 0.4795, 0.5399, 0.3466], ["O", 0.932, 0.4846, 0.2795], ["O", 0.8009, 0.0613, 0.8436], ["O", 0.1096, 0.3048, 0.776], ["O", 0.3731, 0.7498, 0.54], ["La", 0.0637, 0.4708, 0.5571], ["O", 0.3059, 0.5127, 0.7404], ["O", 0.1973, 0.5301, 0.845], ["Hf", 0.1701, 0.7117, 0.6736], ["O", 0.2844, 0.4873, 0.2962], ["O", 0.2015, 0.1284, 0.6409], ["O", 0.9265, 0.1241, 0.6944], ["O", 0.6424, 0.5147, 0.5222], ["O", 0.1001, 0.5107, 0.6731], ["O", 0.5212, 0.461, 0.813], ["La", 0.1435, 0.4662, 0.3756], ["O", 0.2429, 0.9786, 0.5132], ["O", 0.0114, 0.5584, 0.8674], ["O", 0.3824, 0.9419, 0.5899], ["O", 0.6068, 0.0231, 0.5289], ["Hf", 0.7433, 0.7836, 0.6899], ["O", 0.1684, 0.1498, 0.8547], ["O", 0.758, 0.4592, 0.7243], ["O", 0.4173, 0.2902, 0.5071], ["O", 0.5681, 0.0021, 0.3577], ["Hf", 0.9404, 0.8223, 0.345], ["O", 0.5894, 0.027, 0.7534], ["O", 0.4013, 0.5247, 0.5277], ["La", 0.9785, 0.0884, 0.7848], ["O", 0.397, 0.1159, 0.879], ["O", 0.7931, 0.2494, 0.6615], ["O", 0.7516, 0.9333, 0.7494], ["La", 0.3823, 0.7985, 0.3528], ["O", 0.5839, 0.0431, 0.6431], ["O", 0.512, 0.9412, 0.8635], ["O", 0.1349, 0.7226, 0.5914], ["La", 0.3781, 0.1375, 0.5774], ["O", 0.4284, 0.1379, 0.6795], ["Hf", 0.738, 0.0499, 0.6879], ["O", 0.8881, 0.658, 0.4841], ["H", 0.5981, 0.4491, 0.2577], ["H", 0.8744, 0.9005, 0.2501], ["H", 0.2845, 0.5305, 0.262], ["H", 0.2713, 0.7452, 0.2287], ["H", 0.0148, 0.5971, 0.9041], ["H", 0.6931, 0.1772, 0.9141], ["H", 0.7938, 0.1261, 0.8637], ["H", 0.0816, 0.5353, 0.866]]}, "structure_after_r2scan": {"lattice_angstrom": [[12.271, 0.0, 0.0], [-6.135, 10.627, 0.0], [0.0, 0.0, 23.491]], "sites_fractional": [["Mo", 0.1933, 0.6912, 0.0708], ["Te", 0.8614, 0.3605, 0.9958], ["Te", 0.8599, 0.3581, 0.1477], ["Mo", 0.3604, 0.0326, 0.0697], ["Te", 0.0267, 0.6934, 0.996], ["Te", 0.0283, 0.6925, 0.1472], ["Mo", 0.1921, 0.1914, 0.07], ["Te", 0.8623, 0.8609, 0.9938], ["Te", 0.8607, 0.8596, 0.1451], ["Mo", 0.361, 0.5294, 0.0705], ["Te", 0.028, 0.195, 0.9929], ["Te", 0.0284, 0.1935, 0.1478], ["Mo", 0.5322, 0.8599, 0.0693], ["Te", 0.194, 0.5269, 0.9939], ["Te", 0.1945, 0.527, 0.1479], ["Mo", 0.5302, 0.3625, 0.0711], ["Te", 0.1931, 0.027, 0.9928], ["Te", 0.1945, 0.0281, 0.1483], ["Mo", 0.6923, 0.6917, 0.0696], ["Te", 0.3611, 0.3609, 0.9944], ["Te", 0.3601, 0.3606, 0.1464], ["Mo", 0.8627, 0.0296, 0.0702], ["Te", 0.5268, 0.6921, 0.9922], ["Te", 0.5282, 0.6937, 0.1474], ["Mo", 0.6927, 0.191, 0.0711], ["Te", 0.3611, 0.8613, 0.9949], ["Te", 0.3659, 0.8655, 0.1427], ["Mo", 0.8593, 0.5266, 0.0716], ["Te", 0.5292, 0.1971, 0.9946], ["Te", 0.5278, 0.195, 0.1478], ["Mo", 0.0307, 0.8618, 0.071], ["Te", 0.6946, 0.5264, 0.9933], ["Te", 0.6947, 0.5287, 0.148], ["Mo", 0.0295, 0.3603, 0.0712], ["Te", 0.6962, 0.0267, 0.9936], ["Te", 0.6953, 0.0256, 0.1476], ["La", 0.2527, 0.3583, 0.662], ["O", 0.1062, 0.9759, 0.7698], ["O", 0.9043, 0.8704, 0.6564], ["Hf", 0.585, 0.3264, 0.4788], ["O", 0.1368, 0.314, 0.5839], ["La", 0.5392, 0.3591, 0.7197], ["O", 0.5528, 0.6161, 0.4365], ["O", 0.2378, 0.7265, 0.2639], ["La", 0.9884, 0.0612, 0.6058], ["O", 0.7696, 0.0321, 0.5982], ["La", 0.7817, 0.4034, 0.8239], ["O", 0.2621, 0.3552, 0.3899], ["O", 0.6599, 0.458, 0.4151], ["Hf", 0.7387, 0.9518, 0.508], ["Hf", 0.1273, 0.4789, 0.7655], ["O", 0.5887, 0.2553, 0.7879], ["O", 0.2365, 0.0606, 0.3498], ["O", 0.1627, 0.104, 0.4522], ["O", 0.6087, 0.8376, 0.6645], ["La", 0.9909, 0.734, 0.7824], ["O", 0.1505, 0.8437, 0.8586], ["Hf", 0.8888, 0.4395, 0.6822], ["O", 0.0769, 0.3764, 0.4708], ["Hf", 0.5686, 0.0466, 0.4366], ["O", 0.6998, 0.2474, 0.4333], ["La", 0.24, 0.3206, 0.4894], ["Hf", 0.0509, 0.6604, 0.2907], ["Hf", 0.2572, 0.8205, 0.5259], ["Hf", 0.2428, 0.0658, 0.7093], ["O", 0.3551, 0.0061, 0.7796], ["Hf", 0.5115, 0.8699, 0.5925], ["Hf", 0.994, 0.9382, 0.475], ["O", 0.0224, 0.8016, 0.2741], ["O", 0.2321, 0.8946, 0.6892], ["Hf", 0.7168, 0.1855, 0.5806], ["O", 0.0704, 0.8463, 0.4156], ["Hf", 0.5291, 0.5268, 0.5834], ["Hf", 0.4332, 0.9756, 0.6987], ["O", 0.7617, 0.7231, 0.3687], ["O", 0.6913, 0.2041, 0.8763], ["O", 0.9855, 0.6522, 0.6892], ["O", 0.9289, 0.452, 0.4161], ["O", 0.6468, 0.7625, 0.8544], ["La", 0.1152, 0.153, 0.3537], ["O", 0.9402, 0.4132, 0.7655], ["Hf", 0.2306, 0.0245, 0.8425], ["O", 0.5814, 0.6419, 0.7373], ["O", 0.9346, 0.0547, 0.5091], ["O", 0.3108, 0.2388, 0.7466], ["La", 0.7628, 0.4139, 0.3421], ["Hf", 0.457, 0.6836, 0.4805], ["O", 0.3571, 0.9027, 0.4388], ["Hf", 0.5197, 0.0961, 0.8301], ["Hf", 0.0119, 0.6445, 0.4296], ["Hf", 0.722, 0.636, 0.4501], ["Hf", 0.2754, 0.0229, 0.4255], ["O", 0.1318, 0.6512, 0.4869], ["O", 0.0011, 0.891, 0.5542], ["O", 0.7891, 0.8245, 0.4762], ["O", 0.8889, 0.4762, 0.5999], ["O", 0.5988, 0.7887, 0.5485], ["O", 0.6888, 0.6371, 0.631], ["O", 0.4184, 0.5702, 0.6378], ["O", 0.8635, 0.27, 0.5309], ["O", 0.4476, 0.3664, 0.6264], ["Hf", 0.6262, 0.8959, 0.816], ["Hf", 0.6684, 0.6352, 0.8133], ["O", 0.5363, 0.7453, 0.3253], ["O", 0.3746, 0.7864, 0.6698], ["La", 0.9011, 0.6909, 0.5909], ["O", 0.9718, 0.248, 0.3735], ["La", 0.7184, 0.9057, 0.3626], ["O", 0.9011, 0.9415, 0.291], ["O", 0.592, 0.4411, 0.2992], ["Hf", 0.885, 0.2673, 0.4428], ["Hf", 0.4452, 0.6734, 0.7079], ["La", 0.2965, 0.7562, 0.8428], ["O", 0.5737, 0.8608, 0.4454], ["O", 0.7618, 0.073, 0.4411], ["O", 0.9136, 0.6354, 0.3543], ["O", 0.6054, 0.2499, 0.5536], ["O", 0.1755, 0.6758, 0.7615], ["O", 0.3382, 0.626, 0.4151], ["O", 0.4545, 0.7683, 0.7822], ["O", 0.817, 0.751, 0.7613], ["O", 0.1413, 0.6661, 0.3637], ["O", 0.9464, 0.9678, 0.3918], ["O", 0.8024, 0.598, 0.8416], ["O", 0.4637, 0.1471, 0.4414], ["La", 0.2977, 0.3591, 0.8261], ["La", 0.4736, 0.5372, 0.3466], ["O", 0.9311, 0.4845, 0.2765], ["O", 0.7999, 0.0564, 0.8445], ["O", 0.1087, 0.303, 0.775], ["O", 0.3709, 0.7453, 0.5391], ["La", 0.061, 0.4663, 0.5566], ["O", 0.3043, 0.511, 0.74], ["O", 0.1985, 0.5297, 0.8445], ["Hf", 0.168, 0.7081, 0.6719], ["O", 0.2866, 0.5077, 0.2956], ["O", 0.1987, 0.1232, 0.6403], ["O", 0.9262, 0.1223, 0.6943], ["O", 0.6463, 0.5161, 0.5226], ["O", 0.0987, 0.5067, 0.6726], ["O", 0.5206, 0.4571, 0.8123], ["La", 0.1399, 0.4631, 0.3756], ["O", 0.2344, 0.97, 0.5113], ["O", 0.0088, 0.5592, 0.8666], ["O", 0.3794, 0.9386, 0.588], ["O", 0.6049, 0.0196, 0.5292], ["Hf", 0.7392, 0.778, 0.6897], ["O", 0.1697, 0.1475, 0.8555], ["O", 0.757, 0.4556, 0.7241], ["O", 0.4182, 0.2913, 0.5069], ["O", 0.5656, 0.9989, 0.3577], ["Hf", 0.9426, 0.8225, 0.3447], ["O", 0.5888, 0.0246, 0.7539], ["O", 0.3997, 0.5204, 0.5265], ["La", 0.9778, 0.0857, 0.7847], ["O", 0.3963, 0.1057, 0.8809], ["O", 0.7907, 0.2448, 0.6618], ["O", 0.7504, 0.93, 0.7489], ["La", 0.3815, 0.7933, 0.3519], ["O", 0.5809, 0.0381, 0.6429], ["O", 0.5137, 0.9375, 0.8644], ["O", 0.1314, 0.7174, 0.5903], ["La", 0.3741, 0.1329, 0.5756], ["O", 0.4254, 0.1323, 0.6791], ["Hf", 0.7374, 0.0471, 0.6873], ["O", 0.8918, 0.6636, 0.4825], ["H", 0.5792, 0.4278, 0.2587], ["H", 0.8962, 0.9189, 0.2514], ["H", 0.2873, 0.5582, 0.264], ["H", 0.2723, 0.7773, 0.2301], ["H", 0.0136, 0.6058, 0.901], ["H", 0.6934, 0.171, 0.9133], ["H", 0.7914, 0.1224, 0.8627], ["H", 0.0783, 0.5363, 0.8669]]}, "definitions": "The barrier for holes is the channel's valence edge less the insulator's, and that for electrons is the insulator's conduction edge less the channel's. By our own rule, the glass's valence edge passes over one filled level for every 20 anions, which in oxides usually puts it 0.2 to 0.7 eV under the highest, and with nitrogen can put it further. Its conduction edge passes over up to as many empty levels that are spread over fewer than ten atoms.", "run_times": ["r²SCAN and HSE06 on the channel in our DFT code, 2 runs (3 to 12 atoms): 17 to 235 s each on 16 vCPUs (AMD EPYC, Intel Xeon).", "melt, quench and vibrations of the glass with PET-MAD, 6 runs (98 atoms): 1,473 to 1,861 s each on 4 vCPUs (AMD EPYC).", "r²SCAN relaxation of the glass in our DFT code, 6 runs (98 atoms): 194 to 507 s each on 16 vCPUs (AMD EPYC, Intel Xeon).", "levels of the glass in our DFT code, once with HSE06 and twice with dielectric-dependent PBE0, 6 runs (98 atoms): 481 to 1,260 s each on 16 vCPUs (AMD EPYC, Intel Xeon).", "melt and quench of the film with PET-MAD, 16 runs (138 atoms): 2,335 to 3,879 s each on 4 vCPUs (AMD EPYC).", "relaxation of the sheet on the film with PET-MAD and D3, 16 runs (174 atoms): 405 to 807 s each on 4 vCPUs (AMD EPYC).", "r²SCAN+rVV10 relaxation of the stack in our DFT code, 16 runs (174 atoms): 125 to 255 s each on 16 vCPUs (AMD EPYC, Intel Xeon)."]}